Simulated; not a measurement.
{"formula": "SrCaAu2Ge2", "space_group": "P-3m1", "property": "optical response and colour of a metal", "method": {"name": "r²SCAN", "program": "dft", "known_error": "In our tests on 21 metals, its reflectance near 633 nm missed the measured one by 4 percentage points in the median, but by 19 to 28 in copper, TiN and AuAl₂, and in an earlier test by 38 in VN."}, "notes": ["The spectrum is that of independent particles, without local fields or spin–orbit coupling. The free electrons' damping isn't calculated, but taken as 0.1 eV. The transitions between bands are smeared by 0.1 eV, and their lifetimes, which would smooth peaks and dips, are left out.", "A reflectance is a flat surface's at normal incidence, and the colour is that of its mirror reflection in daylight. They and ε are means over polarisations. The film is free-standing and has that mean ε, and the sunlight is AM1.5G. The sphere is far smaller than the wavelength, and a value for a range is a mean over photon energy. The dip is the lowest clear local minimum from 390 to 750 nm, and its place is only rough.", "r²SCAN puts the filled d bands of Au too high, so any transitions from them begin too low, in a true metal by some tenths of an eV. These are the figures of the magnetic order that is given, and can change much with that order. The plasma energy and colour can be far off if the moments are false.", "The lowest plasmon is taken as the first energy at which ε₁ rises through zero with an ε₂ under 2, or under 5 if that zero is sharp. The strongest peak of energy loss can lie far higher.", "The remaining notes are on the crystal's structure and ground state.", "r²SCAN can give a metal moments that are too large, or that the real one lacks, and can choose the wrong order."], "values": {"unscreened_plasma_energy_of_free_electrons_eV": 4.32, "least_unscreened_plasma_energy_over_polarisations_eV": 2.52, "polarisation_of_plasmon_and_onset": "across c", "lowest_plasmon_eV": 3.19, "interband_onset_eV": null, "width_of_clear_window_above_plasmon_eV": 0.0, "reflectance_percent": {"450 nm": 53, "550 nm": 46, "633 nm": 55, "650 nm": 56}, "permittivity_at_633_nm": {"ε1": -4.8, "ε2": 13}, "dip_in_reflectance": {"wavelength_nm": 560, "reflectance_percent": 46}, "interband_ε2": {"0.5 eV": 31, "0.75 eV": 15, "1 eV": 7.8, "1.25 eV": 15, "1.5 eV": 22, "2 eV": 12, "3 eV": 3.7, "5 eV": 6.9}, "plasmonic_quality_−ε1/ε2_at_633_nm": 0.37, "colour_CIELAB": {"L*": 75, "a*": 4, "b*": -3, "C*": 5}, "sunlight_absorbed_by_an_opaque_piece_percent": 47, "daylight_through_a_10_nm_film_percent": 34, "width_of_hyperbolic_range_eV": 0.0, "absorption_of_a_small_sphere_in_water_um2_per_um3": {"400 to 700 nm": 29, "700 to 1350 nm": 7.4}, "mean_interband_ε2_from_800_to_2500_nm": 17}, "structure": {"cell": {"a": 4.419, "c": 8.432}, "sites": [["Sr", "1a", 0, 0, 0], ["Ca", "1b", 0, 0, 0.5], ["Au", "2d", "1/3", "2/3", 0.2685], ["Ge", "2d", "1/3", "2/3", 0.737]], "relaxed_in": "r²SCAN", "starting_structure": "a calculated one from the Alexandria database"}, "ground_state": {"method": "r²SCAN", "program": "dft", "energy_above_hull_meV_per_atom": 41, "magnetic_order": "ferromagnetic", "kind_of_order_is_decided_in_this_method": false}, "notes_on_the_results": {"notes": ["The free electrons' plasma energy is 4.32 eV (5.0 across c and 2.5 along c). The plasmon is given for light polarised across c, where the crystal conducts best. That polarisation's ε₁ first rises through zero at 1.09 eV, but with an ε₂ of 14 that is too damped to count as a plasmon. The lowest zero that is sharp, or has little loss, is the plasmon at 3.19 eV. By axis, the lowest plasmons are: 3.19 eV (a zero at 1.09 eV is too damped) across c and 1.05 eV (a zero at 0.43 eV is too damped) along c.", "Up to 8 eV, the mean ε₂ of the transitions between bands has local peaks of 22 at 1.6 eV and 8.2 at 4.2 eV. For light polarised across c, the ε₂ of the transitions between bands is already over 1 at 0.3 eV, the lowest energy that is looked at, so no onset is given. It is over 1 at the plasmon, so no clear window, in which it would stay under 1, opens there.", "At 633 nm, by axis, ε is −6.6 + 14i across c and −1.1 + 10i along c. Depending on the polarisation, it reflects 59% across c and 45% along c, a contrast of 14 points.", "Between 0.5 and 5 eV, a small sphere of it in water absorbs with its most prominent peak at 3.01 eV, where its cross-section for each volume is 64 μm² per μm³ and ε is −2.9 + 3.8i for the polarisation that absorbs most. The sphere's plasmon needs ε₁ near −3.5 and a small ε₂.", "From 4.32 eV to 8 eV, the highest that is looked at, ε₁ is negative for one polarisation and positive for another, and that is the widest of several such stretches. But to count as hyperbolic it has to be larger in size than ε₂ in both, and no such range is 0.05 eV wide. Within that stretch it comes nearest at 5.24 eV, where ε is −2.4 + 6.2i across c and 2.6 + 6.3i along c.", "The remaining notes are on the crystal's structure and ground state.", "Another structure of this formula, one from our own calculations in space group P-6m2, lies 38 meV per atom below the crystal."]}, "run_times": {"this_property": ["r²SCAN single point with independent-particle optics (6 atoms, 726 k-points, 95 bands, k·p interpolation between the k-points, spin-polarised): 96 s on 4 vCPUs (AMD EPYC)."]}}